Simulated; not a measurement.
{"property": "adsorption energy", "adsorbate": "TaCl5", "adsorbate_name": "tantalum pentachloride", "adsorbate_formula": "Cl5Ta", "surface": "TiN(111), with a full layer of O in the places of the next N", "series": ["Adsorption of compounds of Ta on TiN(111), with a full layer of O in the places of the next N, changing the ligands", "Adsorption of the compounds MCl5 on TiN(111), with a full layer of O in the places of the next N, changing the central atom M", "Adsorption of TaCl5 on TiN(111), changing how the surface is ended"], "definition": "The energy of the slab with one adsorbate, less those of the relaxed clean slab and the free adsorbate, so that a negative one means binding. It has no zero-point, thermal or spin–orbit term.", "method": "Plane-wave PAW DFT, with a dipole correction and Gaussian smearing of 0.2 eV, extrapolated to none. r²SCAN+rVV10 relaxed the slabs at a cutoff of 570 eV with a shifted 2×2 mesh, and their energies are single points with a shifted 3×3 mesh. rev-vdW-DF2 and vdW-DF2 each relaxed the lowest structure and its references again, with no search of its own (so a looser form may be lower in it) and with the slab scaled to its own lattice, at 510 eV (570 for vdW-DF2). The free adsorbate is in a box, at Γ with 0.01 eV of smearing. The DFT code's cutoffs are the middle of a smooth edge, and its single points have its search for lower electronic states. The slab's runs have no spin.", "slab": "The slab was cut from the bulk crystal, with 7 atomic layers, of which 4 are Ti. The lowest 3 are held at the bulk's places. A held layer of O covers its back. Its cell has 48 Ti, 36 N and 24 O, and one adsorbate on one side, which is 1.08 per nm².", "search": "The learned potential PET-MAD with D3 and another learned potential proposed poses from 208 starts and 48 further moves. DFT took a few steps in 10 trials, and went on to relax 4. The search was for the whole molecule, and didn't look for its reactions, whose products may lie much lower. Starts were put in contact, so a barrier may lie between the gas and a structure here.", "known_errors": "This sort of face wasn't checked against measurements. On others r²SCAN+rVV10 mostly bound small adsorbates too strongly, with mean errors of 23% for atoms, radicals and CO on bare metals, 31% for other molecules there and 41% on bare conducting compounds. Against the RPA on its own structures, on Cu, Ru, Mo and TiN, r²SCAN+rVV10 bound molecules more strongly by 0.42 eV on average (44%, in 38 cases), and atoms and radicals by 0.45 eV (12%, in 17). rev-vdW-DF2 did so by 21% and 13%. In 70 random cases, two searches that were at least as thorough as this one differed by over 0.05 eV in five (by up to 1.2 eV, or about 50%), and in a sixth only one of them found a minimum with the molecule whole. So a lower structure is missed in a few per cent or more. In 25 cases, 1.3 to 2 times the area moved the energy by 0.02 eV on average (1%), and 0.19 at most. On ten metallic faces two more held layers moved CO's and O's energies by 0.06 eV on average (2%), and by 0.13 at most.", "notes": ["The full, ordered layer is an idealised ending."], "adsorption_energy_eV": {"r²SCAN+rVV10": -0.52, "rev-vdW-DF2": -0.41, "vdW-DF2": -0.48}, "agreement": "The 3 functionals agree on the sign. They span 0.11 eV, or 21% of r²SCAN+rVV10's value.", "log10_of_the_desorption_rate_per_s": {"about": "Only an estimate, which takes the binding energy for the barrier. Its prefactor of 1e16 per second is assumed, and could be off by two or three powers of ten. Each 0.1 eV of error in the energy is about another, and r²SCAN+rVV10 mostly binds too strongly, so the true rate is probably higher, and may lie outside the range. A reaction may come first.", "150 °C": {"r²SCAN+rVV10": 10, "range_over_the_functionals": [10, 11]}, "300 °C": {"r²SCAN+rVV10": 11, "range_over_the_functionals": [11, 12]}}, "in_r²SCAN+rVV10": {"geometry": {"about": "A bond here is a distance within 0.4 Å of the sum of two covalent radii, or 0.3 Å with H.", "binding": "No atom of it is within bonding distance of the surface, and it has no ordinary hydrogen bond.", "pair_that_comes_nearest_to_a_bond_ang": {"adsorbate Ta to surface O": 3.42}, "height_of_its_lowest_Cl_over_the_outermost_O_ang": 2.89, "its_most_changed_bonds_free_and_adsorbed_ang": {"Ta–Cl": [[2.267, 2.308], [2.267, 2.308], [2.267, 2.231], [2.319, 2.303]]}, "largest_move_in_the_slab_but_for_H_ang": {"O": 0.04}, "shortest_distance_to_its_periodic_images_ang": 5.89}, "parts_of_the_energy_eV": {"straining_the_slab": 0.01, "straining_the_adsorbate": 0.11, "between_its_periodic_images_without_the_slab": -0.01, "joining_the_two_in_those_shapes": -0.63}, "rVV10's_term_within_the_whole_eV": -0.48, "bader_charges_e": {"net_on_the_adsorbate's_atoms": 0.01}, "dipole_of_the_free_adsorbate_debye": 0.01, "work_function_clean_and_covered_eV": [5.64, 5.44], "vibrations": {"about": "Harmonic and unscaled. The slab is fixed. Modes against the surface are rough, and those under 100 cm⁻¹ aren't listed.", "free_per_cm": [406, 405, 405, 365, 332, 188, 187, 167, 141, 141], "adsorbed_per_cm": [427, 397, 371, 369, 327, 212, 160, 153, 141, 139, 130], "change_of_zero_point_energy_on_adsorption_eV": 0.01}, "structure": {"about": "In Å, from the slab's nearest atom, with z along the outward normal.", "cell_ang": [[10.347, 0.0, 0.0], [-5.174, 8.961, 0.0], [0.0, 0.0, 30.0]], "adsorbate": ["Ta -2.63 -1.42 3.47", "Cl -0.71 -0.23 3.02", "Cl -2.63 -1.42 5.70", "Cl -4.56 -2.60 3.02", "Cl -1.46 -3.32 2.90", "Cl -3.81 0.48 2.90"], "nearest_atoms_of_the_slab": ["O 0.00 0.00 0.00", "O -5.19 -3.00 0.00", "O -5.19 0.00 0.01", "O 0.00 -2.99 0.01", "O -2.59 1.50 0.01", "O -2.60 -4.49 0.01", "O -2.60 -1.49 0.05", "Ti -1.73 -2.98 -0.92", "Ti -4.31 1.50 -0.91", "O -5.18 2.98 0.02"]}}, "as_the_other_functionals_relaxed_it": {"rev-vdW-DF2": {"lattice_longer_by_percent": 0.1, "distance_from_its_Ta_to_O_ang": 3.53}, "vdW-DF2": {"lattice_longer_by_percent": 2.5, "distance_from_its_Ta_to_O_ang": 3.6}}, "orbital_levels_from_the_vacuum_eV": {"about": "An empty level within 1.2 eV of the vacuum is left out.", "r²SCAN+rVV10": {"free_adsorbate": {"highest_filled": -8.12, "lowest_empty": -4.33}}}, "runs_below": "They are those on the slab with its adsorbate, and any that ran out of memory. The references' had like inputs, and are left out with their warnings. The first steps were stopped after six on purpose, which the DFT code can call a failure.", "run_times": ["relaxations with a learned potential, and not DFT (114 atoms): 19 s on one shared H100.", "search for poses with the learned potential PET-MAD-S 1.6.0 and D3 (114 atoms): 890 s on 16 vCPUs (Intel Xeon).", "r²SCAN+rVV10 first steps from several poses in the DFT code, 3 runs (114 atoms): 385 to 2,278 s each on 8 vCPUs (AMD EPYC, Intel Xeon).", "r²SCAN+rVV10 relaxation, 4 runs (114 atoms): 117 to 643 s each on 8 vCPUs (AMD EPYC, Intel Xeon).", "r²SCAN+rVV10 forces at displaced structures, for vibrations, in the DFT code (114 atoms): 2,519 s on 8 vCPUs (AMD EPYC).", "run in the DFT code that needed more memory, 2 runs: 558 to 966 s each on 8 vCPUs (AMD EPYC).", "r²SCAN+rVV10 single point (114 atoms): 891 s on 16 vCPUs (Intel Xeon).", "r²SCAN+rVV10 single point, 3 runs (114 atoms): 581 to 807 s each on 8 vCPUs (Intel Xeon).", "rev-vdW-DF2 relaxation (114 atoms): 691 s on 8 vCPUs (Intel Xeon).", "rev-vdW-DF2 single point (114 atoms): 289 s on 8 vCPUs (Intel Xeon).", "vdW-DF2 relaxation (114 atoms): 655 s on 8 vCPUs (AMD EPYC).", "vdW-DF2 single point (114 atoms): 180 s on 8 vCPUs (AMD EPYC)."]}